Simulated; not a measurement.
{"formula": "La2Bi", "space_group": "I4/mmm", "property": "phonon spectrum", "method": {"name": "harmonic phonons by finite displacements in r²SCAN+rVV10", "program": "The DFT code for the forces and phonopy 4.13 for the interpolation, with our own scripts for the force constants and sums", "known_error": "In our tests on crystals that r²SCAN makes magnetic metals, the highest optical frequency at Γ, without any longitudinal shift, was typically 4% from the measured one and at worst 19% (12 crystals), but it gave a stable ferromagnet (hcp Co) a large imaginary mode in two programs."}, "notes": ["The force constants are from frozen waves at 10 distinct wavevectors, on a superlattice that is at least 13 Å across.", "The electrons are smeared by 0.15 eV, which weakens any anomaly that comes from the Fermi surface.", "The sums over the modes are given whether or not the crystal survives to each temperature, and leave out anharmonicity, thermal expansion, the electrons' part and the spins' part.", "The k-points can move a metal's low modes far: in our tests a denser mesh raised one by half in one metal, and made a large imaginary one real in another.", "The spectrum is that of this magnetic state, and weak moments that the real metal lacks could hide an instability.", "An instability that the Fermi surface causes between the calculated wavevectors could be missed, as could a weak one to a uniform strain.", "The Debye temperature is that of a Debye spectrum with the same mean frequency, and can lie far from the usual one, which rests on the sound waves.", "The dispersion's lines are in the reciprocal axes of the conventional cell, and run from Γ up to the wave that doubles the primitive cell. A point with * is interpolated, which is least sure for the lowest branches, and can make a real mode imaginary.", "Wavevectors q are in the reciprocal axes of the conventional cell.", "The vibrations are calculated without spin–orbit coupling, which can shift them with such heavy atoms."], "caution": "Some of these results are doubtful; see the notes after them.", "structure": {"cell": {"a": 4.661, "c": 18.698}, "sites": [["La", "4c", 0, 0.5, 0], ["La", "4e", 0, 0, 0.1815], ["Bi", "4e", 0, 0, 0.3636]], "relaxed_in": "r²SCAN+rVV10", "starting_structure": "a calculated one from the Materials Project"}, "values": {"has_imaginary_modes": false, "highest_frequency_cm-1": 116, "optical_frequencies_at_gamma_cm-1": [50, 50, 71, 71, 77, 77, 87, 87, 101, 104, 110, 110, 113, 115, 115], "frequencies_at_zone_boundary_cm-1": {"q = (0, 0, 1)": [25, 25, 41, 41, 56, 62, 73, 73, 79, 88, 90, 90, 106, 108, 108, 115, 116, 116], "q = (1/2, 1/2, 0)": [26, 49, 53, 55, 59, 59, 71, 76, 85, 87, 88, 100, 104, 107, 110, 110, 112, 114], "q = (1/2, 0, 1/2)": [45, 53, 62, 67, 73, 78, 79, 82, 82, 90, 94, 95, 96, 101, 103, 104, 114, 115]}, "dispersion_cm-1": {"(ζ, 0, 0)": {"ζ = 0": [0, 0, 0, 50, 50, 71, 71, 77, 77, 87, 87, 101, 103, 110, 110, 113, 115, 115], "ζ = 1/4*": [33, 43, 52, 54, 61, 62, 76, 77, 80, 90, 91, 101, 105, 106, 107, 108, 112, 115], "ζ = 1/2": [45, 53, 63, 67, 71, 79, 79, 82, 84, 90, 93, 94, 98, 100, 103, 105, 114, 114], "ζ = 3/4*": [41, 41, 47, 57, 67, 70, 77, 78, 83, 85, 88, 94, 101, 102, 109, 110, 114, 116], "ζ = 1": [25, 25, 41, 41, 56, 62, 73, 73, 79, 88, 90, 90, 106, 108, 108, 115, 116, 116]}, "(ζ, ζ, 0)": {"ζ = 0": [0, 0, 0, 50, 50, 71, 71, 77, 77, 87, 87, 101, 103, 110, 110, 113, 115, 115], "ζ = 1/8*": [21, 24, 44, 50, 58, 69, 69, 78, 79, 84, 91, 103, 104, 109, 109, 109, 114, 115], "ζ = 1/4": [37, 47, 50, 57, 61, 71, 73, 80, 83, 89, 90, 94, 102, 107, 108, 111, 113, 114], "ζ = 3/8*": [38, 49, 51, 55, 63, 67, 69, 75, 86, 87, 91, 99, 104, 104, 107, 112, 113, 114], "ζ = 1/2": [26, 49, 53, 55, 59, 59, 71, 76, 85, 87, 88, 100, 104, 107, 110, 110, 112, 114]}, "(0, 0, ζ)": {"ζ = 0": [0, 0, 0, 50, 50, 71, 71, 77, 77, 87, 87, 101, 103, 110, 110, 113, 115, 115], "ζ = 1/4*": [8, 8, 16, 49, 49, 72, 72, 77, 78, 87, 87, 98, 105, 110, 110, 114, 115, 115], "ζ = 1/2": [16, 16, 31, 46, 46, 72, 72, 75, 78, 88, 88, 93, 106, 109, 109, 114, 115, 115], "ζ = 3/4*": [22, 22, 43, 43, 46, 69, 73, 73, 79, 89, 90, 90, 106, 108, 108, 115, 116, 116], "ζ = 1": [25, 25, 41, 41, 56, 62, 73, 73, 79, 88, 90, 90, 106, 108, 108, 115, 116, 116]}}, "density_of_states": {"bin_width_cm-1": 10, "percent_of_modes": [0, 0, 1, 2, 8, 10, 9, 12, 15, 12, 16, 15]}, "mean_frequency_cm-1": 83, "mean_frequency_by_element_cm-1": {"La": 85, "Bi": 78}, "debye_temperature_of_the_mean_frequency_K": 158, "widest_gap_cm-1": 0, "zero_point_energy_meV_per_atom": 15.4, "vibrational_free_energy_meV_per_atom": {"50 K": 14, "100 K": 5, "200 K": -29, "298 K": -74, "600 K": -259, "1000 K": -564}, "vibrational_entropy_J_per_K_mol_atoms": {"50 K": 10.0, "100 K": 23.4, "200 K": 39.6, "298 K": 49.3, "600 K": 66.7, "1000 K": 79.4}, "isochoric_heat_capacity_J_per_K_mol_atoms": {"50 K": 15.8, "100 K": 22.0, "200 K": 24.2, "298 K": 24.6, "600 K": 24.9, "1000 K": 24.9}, "isochoric_specific_heat_at_298_K_J_per_g_K": 0.152, "mean_on_site_force_constant_N_per_m": {"La": 63, "Bi": 82}, "rms_displacement_along_one_axis_at_298_K_Å": {"La": 0.103, "Bi": 0.095}, "rms_displacement_along_one_axis_at_0_K_Å": {"La": 0.04, "Bi": 0.035}, "rms_displacement_by_axis_at_298_K_Å": {"La": {"c": 0.097, "perpendicular to c": 0.106}, "Bi": {"c": 0.094, "perpendicular to c": 0.096}}}, "ground_state": {"method": "r²SCAN+rVV10", "program": "dft", "energy_above_hull_meV_per_atom": 0, "magnetic_order": "ferromagnetic"}, "notes_on_the_results": {"notes": ["Those differ slightly, which adds to the error of any difference between the runs, and can by itself fail a check.", "The zone's boundary is listed only where a wave doubles the cell. The softest mode there has 54% of its kinetic energy on La and 46% on Bi, and moves the atoms mostly perpendicular to c.", "The spectrum has no gap wider than 6 cm⁻¹.", "The forces are those of its calculated ferromagnetic order at 0 K.", "The remaining notes are on the crystal's structure and ground state.", "DFT often gives a metal weak moments that the real one lacks, so this one's may not be real."]}, "run_times": {"this_property": ["r²SCAN+rVV10 single point, 24 runs (spin-polarised): from 19 s (6 atoms, 512 k-points) to 10 min (24 atoms, 128 k-points) on 16 vCPUs (AMD EPYC), summing to 85 min.", "r²SCAN+rVV10 single point, 16 runs (24 atoms, 128 k-points, spin-polarised): 17 to 25 min each on 16 vCPUs (AMD EPYC), summing to 5.7 h.", "phonopy, phonon spectrum and thermal properties from given force constants (6 atoms): 2 s on 4 vCPUs (AMD EPYC).", "phonopy, phonon density of states from given force constants (6 atoms): 2 s on 4 vCPUs (AMD EPYC).", "phonopy, phonon dispersion from given force constants (6 atoms): 2 s on 4 vCPUs (AMD EPYC).", "Together these used 114 vCPU-hours."]}}